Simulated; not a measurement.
{"formula": "Zr2Pd2In", "space_group": "P4/mbm", "property": "electric field gradients and quadrupole couplings", "method": {"name": "r²SCAN", "program": "our DFT code", "known_error": "In our tests on 74 crystals, 83 quadrupole couplings of various elements lay typically 10% from the measured ones, and within 25% four times in five, though small ones can be far off."}, "notes": ["The gradients are for atoms at rest. Vzz is the tensor's principal value of largest size. A coupling is the size of eQVzz/h, for the isotope's tabulated quadrupole moment Q (Stone, IAEA, INDC(NDS)-0833, 2021).", "Spin–orbit coupling is left out, which can move the gradients at and beside In. In our tests it moved some heavy elements' by next to nothing, and Bi's in Bi₂Se₃ by over half.", "The gradient at Pd is what is left of large parts that cancel. In our repeats of gradients over 0.3 × 10²¹ V/m² that passed our other checks, our DFT code's and VASP's sizes differed by over a quarter at 3 of 36 sites of Pd and 12 of 55 of Pt."], "caution": "Some of these results are doubtful; see the notes after them.", "values": {"sites": {"Zr": {"Vzz_1e21_V_per_m2": 5.99, "asymmetry": 0.68, "isotope": "91Zr", "quadrupole_coupling_size_MHz": 25.5, "highest_NQR_line_MHz": 7.11}, "Pd": {"Vzz_1e21_V_per_m2": 9.17, "asymmetry": 0.42, "isotope": "105Pd", "quadrupole_coupling_size_MHz": 146, "highest_NQR_line_MHz": 42.5}, "In": {"Vzz_1e21_V_per_m2": 9.65, "asymmetry": 0.0, "Vzz_axis": "along c", "isotope": "115In", "quadrupole_coupling_size_MHz": 180, "highest_NQR_line_MHz": 30.0}}}, "structure": {"cell": {"a": 7.523, "c": 3.414}, "sites": [["Zr", "4g", 0.1701, 0.6701, 0], ["Pd", "4h", 0.3714, 0.8714, 0.5], ["In", "2b", 0, 0, 0.5]], "relaxed_in": "r²SCAN", "starting_structure": "a calculated one from the Open Quantum Materials Database"}, "ground_state": {"method": "r²SCAN", "program": "our DFT code", "energy_above_hull_meV_per_atom": 9, "magnetic_order": "none"}, "notes_on_the_results": {"notes": ["By Löwdin's projections, In's p orbital along the axis of Vzz holds 0.74 electrons, and the two across it 0.92 each on average. These counts move charge from anions to cations, so they compare only between sites with like neighbours, and to about 0.03 electron. In our tests an imbalance of under 0.2 electron followed the gradient poorly.", "At Zr and Pd, a coarser mesh of k-points may change the gradient by up to a quarter, or by 0.04 × 10²¹ V/m² where it is small.", "The remaining notes are on the crystal's structure and ground state.", "The crystal lies 9 meV per atom above another structure of this formula, one from the Materials Project in space group P4_2/mnm."]}, "run_times": {"this_property": ["Our DFT code, r²SCAN single point with electric field gradients (10 atoms, 2,106 k-points): 19 s on 16 vCPUs (AMD EPYC).", "Our DFT code, r²SCAN single point with electric field gradients (10 atoms, 980 k-points): 29 s on 4 vCPUs (AMD EPYC).", "Our DFT code, r²SCAN single point (10 atoms, 450 k-points): 27 s on 4 vCPUs (AMD EPYC).", "Together these used 8.8 vCPU-minutes."]}}